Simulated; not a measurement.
{"formula": "CsZnBe2F8", "space_group": "R-3", "property": "effective masses", "method": {"name": "r²SCAN without spin–orbit coupling or phonons, as the bare bands' conductivity masses, averaged over each edge's carriers at 300 K", "program": "The DFT code and BoltzTraP2 26.3.1", "known_error": "Our tests don't cover masses that fail their checks, or that are from a gap under 0.1 eV."}, "notes": ["Carrier masses, by BoltzTraP2 on the DFT code's bands in r²SCAN without spin–orbit coupling, whose gap is 0.08 eV. They are averaged over the carriers in all of a band edge's valleys at 300 K, with one relaxation time, and over magnetic domains. Below, k is in the reciprocal axes of the conventional cell. The figures in these notes are only a guide, and aren't given as values.", "The remaining notes are on the crystal's structure and ground state.", "By the formula's charges, its anions' p bands have holes, which r²SCAN tends to spread too far. A real crystal would probably trap those, on single anions or between two, and so have a wider gap.", "r²SCAN can choose the wrong magnetic order, or give one to a crystal that really has none."], "caution": "Some of these results are doubtful; see the notes after them.", "values": {"electron_mass_mₑ": null, "hole_mass_mₑ": null}, "structure": {"cell": {"a": 4.951, "c": 24.377}, "sites": [["Cs", "3a", 0, 0, 0], ["Zn", "3b", 0, 0, 0.5], ["Be", "6c", 0, 0, 0.2324], ["F", "6c", 0, 0, 0.2946], ["F", "18f", 0.0125, 0.3914, 0.8801]], "relaxed_in": "r²SCAN", "starting_structure": "a calculated one from the Alexandria database"}, "ground_state": {"method": "r²SCAN", "program": "dft", "energy_above_hull_meV_per_atom": 60, "magnetic_order": "ferromagnetic", "kind_of_order_is_decided_in_this_method": false}, "notes_on_the_results": {"notes": ["Electrons, whose edge lies at a point near k = (0.27, 0.2, 0.44): 6.58 mₑ in the ab plane and 6.00 along c, with a harmonic mean of 6.38. Their density-of-states mass, that of one band with both spins which would hold as many carriers as all their valleys do, is 9.08 mₑ. At the edge's own wavevector, the next band of its spin lies 9.34 eV higher. Among the states within 0.1 eV of the edge, that vertical distance falls to about 7.71 eV. The other spin's edge lies about 7.68 eV higher.", "Holes, whose edge lies at the zone-boundary point k = (0, 0, 1.5): 7.96 mₑ in the ab plane and 7.44 along c, with a harmonic mean of 7.78. Their density-of-states mass, that of one band with both spins which would hold as many carriers as all their valleys do, is 8.43 mₑ. At the edge's own wavevector, the next band of its spin lies 0.44 eV lower. Among the states within 0.1 eV of the edge, that vertical distance falls to about 0.07 eV. The other spin's edge lies about 0.21 eV lower.", "With a gap under 0.1 eV the masses are unsure, since a slight error in the levels could close it, or change a light mass greatly.", "The remaining notes are on the crystal's structure and ground state.", "The magnetic order is undecided, since the lowest states are too close to rank with confidence.", "A distortion to a lower symmetry strains the crystal by up to 1.8% and shifts atoms by up to 0.07 Å, which is averaged out in the structure that is given."]}, "run_times": {"this_property": ["r²SCAN single point with band energies, 6 runs (12 atoms, 500 k-points, spin-polarised): from 22 s (bands at 219 k-points) to 54 s (bands at 302 k-points) on 16 vCPUs, summing to 3.5 min.", "BoltzTraP2, band interpolation and Boltzmann transport (12 atoms, 9 bands, 666 irreducible k-points): 16 s on 4 vCPUs (AMD EPYC).", "Together these used 56 vCPU-minutes."]}}